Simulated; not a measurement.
{"material": "amorphous Ge₁₄Si₁₄As₈Te₆₄", "family": "selector and phase-change alloys", "design": {"base": "Te", "second": "As", "second_percent": 8, "third": "Ge", "third_percent": 14, "fourth": "Si", "fourth_percent": 14}, "nominal_atomic_percent": {"As": 8.0, "Ge": 14.0, "Si": 14.0, "Te": 64.0}, "method": "One cell of this glass, which learned potentials quenched from the melt and DFT then relaxed. One cell's values scatter about the glass's. The melts were cooled under a load, which was chosen to bring six trial glasses near their measured densities. So fast a quench leaves more disorder than a real glass has, and the composition may really crystallise or unmix. VASP then calculated the cells in r²SCAN+rVV10 at one k-point, without spin. A cell counts as relaxed if no force is over 0.15 eV/Å. A learned potential proposes how the ions follow a strain or a field, and directions in which it slides are pinned. That can leave one cell's modulus a fifth too high. The moduli are Voigt's averages, an upper bound. Neighbours are counted within 0.4 Å of the sum of their covalent radii but not across four-membered rings, and their means are over the atoms. The mean bond length averages each kind of bond's median. The formation energy is from the elements' crystals and molecules, whose runs had their own cutoff and k-meshes, with no correction. The electrons' responses are plain r²SCAN's. The spectrum is of independent electrons on a finer mesh, with the empty bands raised by HSE06's shift. Tauc's line is fitted where α is 100,000 to 400,000 per cm. The index is at 1550 nm, from that spectrum alone. The index leaves out the defects' absorption, below the Tauc gap or under 0.25 eV in r²SCAN. A nearly gapless cell's index can be a fifth from the others'.", "check_against_measurements": {"summary": "Against measurements on chalcogenide films and glasses, this method's mean error, and its root-mean-square error in a change, were: density 3% low and 4% (32 cases, and 1 with no value); Young's modulus 14% low and 20% (32 cases); index 7% high and 11% (18 cases); dielectric constant κ 4% high and 24% (8 cases, and 2 with no value); Tauc gap 22% low and 29% (27 cases). Over amorphous materials of all sorts, they were 1% high and 2% for 50 bond lengths, and 1% high and 13% for 53 coordination numbers. Between like materials the Tauc gap did no better than predicting no change. There were too few cases to judge dielectric constant κ. No formation energy or thermal conductivity was compared.", "properties": {"density": {"bar": "met", "least_change_taken_as_resolved": "10%"}, "Young's modulus": {"bar": "missed, with an error in a change of 20%, against a bar of 13% and 44% for predicting no change", "least_change_taken_as_resolved": "22%"}, "refractive index": {"bar": "missed, with an error in a change of 11%, against a bar of 3.5% and 22% for predicting no change", "least_change_taken_as_resolved": "13%"}, "mean bond length": {"bar": "missed, with an error in a change of 2.7% among films, against a bar of 2% and 22% for predicting no change", "least_change_taken_as_resolved": "4%"}, "mean coordination number": {"bar": "missed, with an error in a change of 13% (15% among films), against a bar of 10% and 69% for predicting no change", "least_change_taken_as_resolved": "17%"}}, "failed": {"Tauc gap, between like materials": "an error in a change of 29%, against a bar of 9% and 24% for predicting no change"}}, "atoms_in_the_cell": {"As": 8, "Ge": 14, "Si": 14, "Te": 64}, "density_g_per_cm3": 4.926, "youngs_modulus_gpa": 18.777, "mean_coordination": 2.66, "mean_bond_length_angstrom": 2.601, "formation_energy_ev_per_atom": 0.052, "refractive_index": 3.756, "tauc_gap_ev": 0.623, "bulk_modulus_gpa": 15.922, "shear_modulus_gpa": 7.203, "hse06_gap_between_levels_at_gamma_ev": 0.567, "failures": ["It gave no response to a field. Its gap in r²SCAN is under 0.25 eV, which is too narrow for a finite field."], "structure_from_the_learned_potential": {"cubic_cell_side_angstrom": 14.981, "positions_angstrom": {"As": [[1.046, 4.979, 1.049], [2.165, 0.545, 3.052], [14.805, 11.149, 2.132], [3.279, 9.97, 1.307], [5.265, 4.43, 6.85], [12.318, 2.398, 0.184], [11.238, 13.032, 7.077], [2.288, 2.425, 8.071]], "Ge": [[6.335, 2.223, 7.176], [6.682, 5.129, 3.815], [3.509, 4.08, 13.16], [3.0, 0.47, 0.692], [5.042, 3.185, 10.836], [3.088, 3.654, 6.074], [9.388, 0.717, 8.392], [8.103, 0.268, 12.398], [8.392, 8.759, 5.418], [4.475, 7.045, 0.008], [10.168, 5.818, 12.399], [8.777, 1.812, 10.572], [1.04, 14.363, 9.34], [5.292, 10.221, 7.655]], "Si": [[2.053, 11.938, 1.812], [0.103, 3.155, 8.749], [13.53, 0.926, 3.483], [11.133, 12.316, 12.448], [11.646, 8.006, 6.168], [3.895, 12.159, 10.375], [8.809, 5.373, 1.01], [4.618, 8.849, 11.227], [2.166, 10.809, 9.467], [12.116, 5.866, 13.796], [11.598, 13.921, 4.907], [11.496, 1.143, 13.296], [13.002, 5.666, 8.862], [11.42, 9.214, 12.611]], "Te": [[11.697, 10.694, 10.591], [13.038, 3.642, 7.354], [9.137, 8.198, 12.714], [5.062, 4.386, 0.349], [0.332, 9.318, 0.352], [6.305, 10.241, 5.243], [2.906, 14.318, 11.143], [7.506, 4.044, 10.271], [10.74, 5.73, 5.381], [13.772, 0.396, 1.028], [9.355, 0.811, 14.592], [14.099, 13.675, 4.541], [3.985, 4.965, 9.068], [12.26, 9.235, 4.057], [4.966, 11.071, 12.38], [8.877, 2.703, 6.787], [10.435, 12.218, 3.473], [1.916, 2.034, 13.923], [14.785, 1.376, 10.513], [8.587, 3.556, 2.723], [14.584, 6.914, 2.077], [2.104, 8.688, 10.834], [3.268, 5.216, 2.658], [0.135, 5.246, 10.184], [11.898, 0.102, 8.563], [3.06, 13.152, 3.812], [4.124, 2.265, 3.86], [5.439, 0.976, 9.276], [7.262, 10.22, 0.204], [0.434, 10.018, 4.42], [11.14, 6.482, 1.095], [9.559, 8.761, 3.078], [8.653, 13.502, 7.141], [10.662, 6.134, 9.785], [11.518, 10.876, 14.482], [9.93, 9.41, 7.367], [5.607, 12.624, 8.601], [11.179, 2.63, 11.27], [2.925, 8.993, 3.707], [8.158, 13.611, 2.751], [5.598, 0.595, 12.992], [1.938, 6.313, 13.955], [8.016, 6.219, 6.065], [12.874, 14.118, 12.619], [13.837, 4.018, 13.737], [5.561, 6.912, 12.487], [8.294, 4.474, 13.676], [14.903, 11.999, 9.441], [5.489, 11.348, 1.958], [5.603, 0.597, 0.811], [13.417, 7.669, 12.642], [0.038, 2.817, 4.254], [8.758, 12.821, 11.648], [7.139, 7.109, 1.939], [6.145, 8.39, 9.24], [13.124, 4.593, 3.238], [8.363, 12.836, 0.09], [1.877, 5.751, 5.219], [5.673, 0.434, 5.345], [2.747, 10.213, 7.099], [13.674, 7.808, 7.631], [11.168, 1.342, 4.282], [2.056, 13.227, 14.668], [1.495, 0.164, 6.938]]}}, "structure_relaxed_by_dft": {"cubic_cell_side_angstrom": 15.081, "positions_angstrom": {"As": [[1.154, 5.003, 1.078], [2.176, 0.54, 3.052], [14.865, 11.318, 2.224], [3.309, 10.054, 1.466], [5.178, 4.532, 6.902], [12.322, 2.435, 0.145], [11.336, 13.111, 7.169], [2.245, 2.475, 8.16]], "Ge": [[6.27, 2.313, 7.316], [6.888, 4.948, 3.947], [3.79, 3.832, 13.42], [3.087, 0.391, 0.74], [4.981, 3.395, 10.864], [3.01, 3.672, 6.12], [9.39, 0.722, 8.443], [8.102, 0.265, 12.497], [8.545, 8.731, 5.537], [4.45, 7.166, 14.9], [10.275, 5.742, 12.364], [8.721, 1.802, 10.653], [1.029, 14.509, 9.542], [5.375, 10.458, 7.665]], "Si": [[2.046, 12.013, 1.926], [0.052, 3.148, 8.878], [13.562, 0.995, 3.51], [11.121, 12.416, 12.532], [11.937, 7.809, 5.969], [3.979, 12.29, 10.515], [8.96, 5.37, 0.968], [4.697, 8.935, 11.203], [2.247, 10.993, 9.516], [12.206, 5.882, 13.804], [11.729, 13.96, 4.978], [11.54, 1.133, 13.351], [13.066, 5.688, 8.806], [11.483, 9.26, 12.649]], "Te": [[11.667, 10.802, 10.653], [13.094, 3.571, 7.43], [9.249, 8.134, 12.748], [5.318, 4.641, 0.445], [0.083, 9.466, 0.34], [6.517, 10.341, 5.312], [2.94, 14.438, 11.312], [7.496, 4.103, 10.375], [10.948, 5.566, 5.173], [13.776, 0.463, 1.04], [9.423, 0.711, 14.665], [14.233, 13.844, 4.516], [3.905, 5.156, 9.091], [12.376, 9.128, 3.85], [4.996, 11.091, 12.506], [8.825, 2.791, 6.901], [10.492, 12.212, 3.61], [1.952, 2.043, 14.167], [14.921, 1.443, 10.735], [8.796, 3.525, 2.66], [14.747, 7.075, 1.846], [2.202, 8.765, 10.719], [3.293, 5.298, 2.747], [15.055, 5.247, 10.305], [11.887, 0.097, 8.732], [3.102, 13.296, 3.88], [4.083, 2.3, 3.92], [5.327, 1.102, 9.459], [7.246, 10.202, 0.357], [0.325, 10.076, 4.456], [11.231, 6.552, 0.997], [9.586, 8.83, 3.125], [8.78, 13.661, 7.004], [10.812, 6.396, 9.78], [11.465, 10.912, 14.546], [10.35, 9.24, 7.317], [5.799, 12.779, 8.837], [11.163, 2.608, 11.31], [2.914, 9.109, 3.889], [8.27, 13.641, 2.781], [5.607, 0.689, 13.131], [2.114, 6.0, 13.867], [8.157, 6.208, 6.171], [12.901, 14.189, 12.695], [13.906, 4.011, 13.824], [5.56, 6.931, 12.428], [8.327, 4.524, 13.755], [15.051, 12.116, 9.629], [5.419, 11.576, 1.953], [5.673, 0.766, 0.854], [13.508, 7.723, 12.684], [15.039, 2.91, 4.243], [8.787, 12.948, 11.646], [7.165, 6.904, 2.018], [6.25, 8.581, 9.22], [13.124, 4.634, 3.227], [8.344, 12.802, 0.129], [1.823, 5.789, 5.226], [5.603, 0.488, 5.508], [2.814, 10.595, 7.094], [13.967, 7.666, 7.451], [11.174, 1.239, 4.308], [2.098, 13.265, 14.838], [1.407, 0.196, 7.115]]}}, "run_times": ["melt and quench on a learned NEP in LAMMPS, and an anneal on PET-MAD-S 1.6, 6 runs (100 atoms): 923 to 1,061 s each on 4 vCPUs (AMD EPYC).", "r²SCAN+rVV10 relaxation in VASP, 6 runs (100 atoms): 734 to 1,458 s each on 16 vCPUs (AMD EPYC, Intel Xeon).", "r²SCAN response to a field in VASP (100 atoms): 1,736 s on 16 vCPUs (Intel Xeon).", "r²SCAN+rVV10 force constants in VASP (100 atoms): 602 s on 16 vCPUs (Intel Xeon).", "r²SCAN+rVV10 elastic constants in VASP, 6 runs (100 atoms): 792 to 1,530 s each on 16 vCPUs (AMD EPYC, Intel Xeon).", "HSE06 levels in VASP, 4 runs (100 atoms): 201 to 305 s each on 16 vCPUs (AMD EPYC, Intel Xeon).", "r²SCAN optical spectrum in VASP, 4 runs (100 atoms): 690 to 910 s each on 16 vCPUs (AMD EPYC).", "r²SCAN response to a field in VASP, with no result, 3 runs: 100 to 182 s each on 16 vCPUs (AMD EPYC)."]}